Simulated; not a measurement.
{"property": "hyperfine couplings of a paramagnetic defect, as ESR and ENDOR would see them", "host": "4H-SiC", "formula": "SiC", "defect": "Mn on a site of Si", "symbol": "Mn_Si", "charge": 0, "spin_S": "3/2", "lies_on": "the hexagonal site of Si", "method": "Every coupling is calculated by DFT, and not measured, in the plane-wave PAW program VASP 6.6.1 (a patched build), with the tensors as in Szász, Hornos, Marsman and Gali (Phys. Rev. B 88, 075202). Each is under its method's name: the screened hybrid HSE06; DD-PBE0, an unscreened hybrid with a share of 1/ε∞ = 0.151 of exact exchange (with ε∞ from r²SCAN in our DFT code); the meta-GGA r²SCAN; or the GGA PBEsol. With less exact exchange a trapped carrier tends to spread further. The cell has 160 sites, on r²SCAN's lattice from our DFT code, with the Γ point alone, a cutoff of 400 eV and the PAW files C, Mn_pv and Si_GW. The starting structure and the spin came from an earlier search over sites, shapes and spins, in r²SCAN and HSE06 in our DFT code. HSE06 relaxed it at that spin, aiming at forces under 0.05 eV/Å. Each method was then made self-consistent at that one structure and spin, from HSE06's orbitals. To show the one k-point's error, which is probably smaller in the hybrids, PBEsol was also run on a 2×2×2 Monkhorst–Pack mesh. The contact term includes VASP's perturbative term for the core's polarisation at C and Mn, which VASP finds with a GGA's potential in every method. It leaves out the frozen core's polarisation at Si. No zero-field splitting is given, since this method can't give one for spins on heavier atoms or on separate anions. The calculation is scalar-relativistic, with no spin–orbit coupling, and so has no g shift and no orbital term. It has no vibrations either. Nuclear spins, moments and abundances are from EasySpin's table, after Stone (IAEA INDC(NDS)-0658 and 0650).", "lab_check": "For transition-metal guests' own nuclei, the method missed its check against 28 measured couplings: HSE06's median error in a coupling's size was 39%, with 8 within 30%. DD-PBE0's was 39%, r²SCAN's 51% and PBEsol's 48%. Even the 16 d³ and d⁵ ions of V to Fe, which have little orbital moment, were all too small in size in HSE06, by 30 to 57%. The 5 d⁷ and d⁸ ions of Co, Ni and Cu, whose orbital term is left out, were all too large, by 15 to 216%. For nuclei other than transition-metal guests' own, the method passed its check against 73 measured couplings of 45 centres: HSE06's median error in a coupling's size was 7%, with 65 within 30%. DD-PBE0's was 7%, r²SCAN's 10% and PBEsol's 19%. HSE06's median error in 16 measured quadrupole couplings' sizes was 8%, and 58 of 71 centres had the point group of their source's model. Signs weren't checked, and many of the measured values were read from abstracts or from others' tables. Another 8 measured centres have no finished calculation.", "known_error": "In tests in HSE06 on a few centres, the largest coupling of the atom with the most spin changed by up to 7% in a cell twice as large (5 centres, in SiC, AlN, Si₃N₄ and HfO₂), by up to 3% with a higher cutoff and finer grids (9 centres), and by under 1% when relaxed further (10). In the first two of those tests, weaker couplings changed by up to 11% and 6%. All of those were at the Γ point. For five more centres in smaller cells of InGaZnO₄, In₂O₃ and ZnO, three of them at a mean-value point, the higher cutoff and finer grids changed none by over 4%. In narrower gaps the spin reaches further, and the errors are larger: for Se⁺ in Si, in PBEsol, 512 sites on a mesh changed the nearest Si's coupling by about 20%, and a weaker one by over a factor of two. Each PAW file was tested on a few small radicals or free ions, against all-electron X2C in PySCF in the same functional, with the coupling's operator by our own code. Each isotope below has VASP's error in a for the worst test with s-like spin, and for the worst with pure p or d spin, whose a comes from polarisation alone, where there was such a test. Those errors are percentages of the all-electron HSE06 value, and a positive one lies on the side away from zero. With p or d spin, much of r²SCAN's and PBEsol's difference from HSE06 in a is this error in the core's treatment, so b and the atoms' spins compare the functionals more fairly. The field gradients weren't tested in that way. Quadrupole couplings of B, Zn, Ga, Ge and In may be somewhat off. Searching 47 defects again, with three times the random moves, found a state that was over 0.1 eV lower at 5 of their 154 stable charges (3%), all in oxides.", "definitions": "Couplings are for H = S·A·I, with the state's whole spin S, and include the sign of the isotope's magnetic moment. The isotropic part a is the contact term. The axial part b is half of the dipolar principal value of largest size, so an axial tensor has a + 2b along its axis and a − b across it. At g = 2, 28.0 MHz splits a line by 1 mT. Vzz is the electric field gradient's principal value of largest size, and η is |Vxx − Vyy|/|Vzz|. In the methods other than HSE06, b and Vzz are from the principal values whose axes lie nearest to HSE06's. An atom's spin is the net spin, in electrons, of all the space that is nearer to it than to any other atom, so a vacancy's is shared among its neighbours. The parts by angular momentum are those within its PAW sphere, which misses much of a diffuse orbital and can take in some of a neighbour's. Places are in Å from the defect's middle. They and the axes are in the Cartesian frame of the primitive cell below. A small v is a vacancy.", "notes": ["In HSE06 the opposed spins add to -0.62, with up to -0.17 on one atom. If that is a further unpaired electron, and not just polarisation, one determinant isn't a pure spin state, and these couplings lack the projection on to one, which can change them by a third or more.", "Spin lies in the d shell of Mn. Except in high-spin d⁵ and octahedral d³, the missing orbital term can change its couplings by up to a factor of three, or even their sign."], "structure_in_HSE06": {"in_words": "One Mn lies on a 4-fold site of Si, with 4 C at 1.96 to 2.00 Å.", "atoms_as_element_x_y_z_spin": ["Mn 0.00 0.00 0.00 3.38", "C 0.00 1.83 -0.71 -0.17", "C 1.59 -0.93 -0.69 -0.17", "C -1.59 -0.92 -0.69 -0.17", "C 0.00 -0.02 2.00 0.05"]}, "spin_on_all_atoms_by_element": {"HSE06": {"C": -0.55, "Mn": 3.38, "Si": 0.17}, "DD-PBE0": {"C": -0.33, "Mn": 3.13, "Si": 0.19}, "r²SCAN": {"C": -0.26, "Mn": 3.05, "Si": 0.21}, "PBEsol": {"C": 0.0, "Mn": 2.75, "Si": 0.26}, "PBEsol on the mesh": {"C": 0.0, "Mn": 2.74, "Si": 0.25}}, "isotopes": {"⁵⁵Mn": {"I": "5/2", "γ/2π_MHz/T": 10.529, "Q_barn": 0.33, "natural_abundance_percent": 100.0, "tests_on_radicals": {"with pure d spin": {"all_electron_a_in_HSE06_MHz": -291, "VASP's_error_percent": {"HSE06": -9, "r²SCAN": 13, "PBEsol": 0}}}}, "¹³C": {"I": "1/2", "γ/2π_MHz/T": 10.708, "natural_abundance_percent": 1.07, "tests_on_radicals": {"with s-like spin": {"all_electron_a_in_HSE06_MHz": 288, "VASP's_error_percent": {"HSE06": 1, "r²SCAN": 9, "PBEsol": 5}}, "with pure p spin": {"all_electron_a_in_HSE06_MHz": 83.2, "VASP's_error_percent": {"HSE06": 5, "r²SCAN": 40, "PBEsol": 19}}, "VASP's_error_in_b_in_HSE06_percent": 3}}, "²⁹Si": {"I": "1/2", "γ/2π_MHz/T": -8.465, "natural_abundance_percent": 4.6832, "tests_on_radicals": {"with s-like spin": {"all_electron_a_in_HSE06_MHz": -416, "VASP's_error_percent": {"HSE06": 1, "r²SCAN": -5, "PBEsol": 2}}, "with pure p spin": {"all_electron_a_in_HSE06_MHz": -145, "VASP's_error_percent": {"HSE06": 3, "r²SCAN": -15, "PBEsol": 8}}, "VASP's_error_in_b_in_HSE06_percent": -1}}}, "about_the_shells": "No symmetry was imposed on the runs. The approximate point group has those of the crystal's operations that keep the nearby atoms within 0.07 Å (0.2 Å in a flexible network, if its bonds match), and the main spins and their couplings within 15%, in HSE06 or on a mesh if one was run. Spins and tensors are averaged over it, since the supercell and its k-point often have less symmetry than the defect. Where they split like nuclei by more than that, the group found is too low. A shell is the nuclei of one element that lie about as far from the defect's middle and whose principal values match within about 5% of the largest, by symmetry or by chance. Its values are their mean, and its place, neighbours and axis are those of one of them. Only the defect's own atoms, those with the most spin and the most strongly coupled are given, and none that lies nearly as close to the defect's image in the next cell. The values are for one frozen structure, whose spin can be gathered on fewer atoms than ESR finds. A real centre that hops or tunnels between like distortions shows their average, and one on another of the host's sites may differ.", "approximate_point_group": "C3v", "shells": [{"nucleus": "⁵⁵Mn", "count": 1, "role": "the defect's own and the one with the most spin in HSE06", "place_Å": "0.00 0.00 0.00", "neighbours": "4 C at 1.96 to 2.00 Å", "spin_on_each_atom": {"HSE06": 3.383, "DD-PBE0": 3.134, "r²SCAN": 3.046, "PBEsol": 2.745, "PBEsol on the mesh": 2.742}, "spin_in_its_sphere_in_HSE06": {"s": 0.027, "p": 0.012, "d": 3.245}, "isotropic_a_MHz": {"HSE06": -69.6, "DD-PBE0": -69.0, "r²SCAN": -33.4, "PBEsol": -66.5, "PBEsol on the mesh": -66.3}, "core's_part_of_a_in_HSE06_MHz": -276, "axial_b_MHz": {"HSE06": 30.8, "DD-PBE0": 31.0, "r²SCAN": 29.6, "PBEsol": 29.7, "PBEsol on the mesh": 28.5}, "principal_values_in_HSE06_MHz": [-100, -100, -7.99], "axis_of_b_in_HSE06": "0.00 0.00 1.00", "quadrupole_coupling_eQVzz/h_MHz": {"HSE06": -94.9, "DD-PBE0": -91.6, "r²SCAN": -87.7, "PBEsol": -82.0, "PBEsol on the mesh": -80.5}, "η_in_HSE06": 0.0}, {"nucleus": "¹³C", "count": 3, "place_Å": "-1.59 -0.92 -0.69", "from_the_nearest_atom_with_the_most_spin_Å": 1.97, "neighbours": "3 Si at 1.87 to 1.89 Å and 1 Mn at 1.97 Å", "spin_on_each_atom": {"HSE06": -0.168, "DD-PBE0": -0.113, "r²SCAN": -0.096, "PBEsol": -0.038, "PBEsol on the mesh": -0.037}, "spin_in_its_sphere_in_HSE06": {"s": -0.013, "p": -0.113}, "isotropic_a_MHz": {"HSE06": -21.4, "DD-PBE0": -16.7, "r²SCAN": -15.9, "PBEsol": -11.5, "PBEsol on the mesh": -11.7}, "core's_part_of_a_in_HSE06_MHz": 7.35, "axial_b_MHz": {"HSE06": -4.54, "DD-PBE0": -3.25, "r²SCAN": -2.93, "PBEsol": -1.7, "PBEsol on the mesh": -1.63}, "principal_values_in_HSE06_MHz": [-30.5, -18.2, -15.6], "axis_of_b_in_HSE06": "0.86 0.50 0.10"}, {"nucleus": "²⁹Si", "count": 3, "place_Å": "-1.54 -0.89 -2.56", "from_the_nearest_atom_with_the_most_spin_Å": 3.12, "neighbours": "4 C at 1.87 to 1.89 Å", "spin_on_each_atom": {"HSE06": 0.021, "DD-PBE0": 0.023, "r²SCAN": 0.024, "PBEsol": 0.028, "PBEsol on the mesh": 0.028}, "spin_in_its_sphere_in_HSE06": {"s": 0.005, "p": 0.009, "d": 0.001}, "isotropic_a_MHz": {"HSE06": -14.7, "DD-PBE0": -14.6, "r²SCAN": -15.5, "PBEsol": -15.4, "PBEsol on the mesh": -15.0}, "axial_b_MHz": {"HSE06": -1.08, "DD-PBE0": -1.07, "r²SCAN": -1.07, "PBEsol": -1.07, "PBEsol on the mesh": -1.07}, "principal_values_in_HSE06_MHz": [-16.8, -13.9, -13.4], "axis_of_b_in_HSE06": "0.09 0.05 0.99"}, {"nucleus": "²⁹Si", "count": 6, "place_Å": "-3.09 0.00 -0.01", "from_the_nearest_atom_with_the_most_spin_Å": 3.09, "neighbours": "4 C at 1.88 to 1.89 Å", "spin_on_each_atom": {"HSE06": 0.009, "DD-PBE0": 0.01, "r²SCAN": 0.012, "PBEsol": 0.013, "PBEsol on the mesh": 0.013}, "spin_in_its_sphere_in_HSE06": {"s": 0.004, "p": 0.006, "d": -0.003}, "isotropic_a_MHz": {"HSE06": -10.6, "DD-PBE0": -9.93, "r²SCAN": -10.8, "PBEsol": -9.46, "PBEsol on the mesh": -9.03}, "axial_b_MHz": {"HSE06": -0.73, "DD-PBE0": -0.75, "r²SCAN": -0.76, "PBEsol": -0.81, "PBEsol on the mesh": -0.85}, "principal_values_in_HSE06_MHz": [-12.1, -10.0, -9.7], "axis_of_b_in_HSE06": "0.98 -0.18 -0.12"}, {"nucleus": "¹³C", "count": 1, "place_Å": "0.00 -0.02 2.00", "from_the_nearest_atom_with_the_most_spin_Å": 2.0, "neighbours": "3 Si at 1.84 to 1.85 Å and 1 Mn at 2.00 Å", "spin_on_each_atom": {"HSE06": 0.049, "DD-PBE0": 0.066, "r²SCAN": 0.076, "PBEsol": 0.09, "PBEsol on the mesh": 0.089}, "spin_in_its_sphere_in_HSE06": {"p": 0.004}, "isotropic_a_MHz": {"HSE06": 0.65, "DD-PBE0": 1.46, "r²SCAN": 3.89, "PBEsol": 1.36, "PBEsol on the mesh": 1.17}, "core's_part_of_a_in_HSE06_MHz": -0.45, "axial_b_MHz": {"HSE06": 2.93, "DD-PBE0": 3.05, "r²SCAN": 3.3, "PBEsol": 2.95, "PBEsol on the mesh": 2.93}, "principal_values_in_HSE06_MHz": [6.52, -2.28, -2.28], "axis_of_b_in_HSE06": "0.00 0.00 1.00"}, {"nucleus": "²⁹Si", "count": 3, "place_Å": "-1.54 -0.90 2.53", "from_the_nearest_atom_with_the_most_spin_Å": 3.09, "neighbours": "4 C at 1.85 to 1.89 Å", "spin_on_each_atom": {"HSE06": 0.012, "DD-PBE0": 0.014, "r²SCAN": 0.014, "PBEsol": 0.017, "PBEsol on the mesh": 0.017}, "spin_in_its_sphere_in_HSE06": {"s": 0.001, "p": 0.002, "d": 0.003}, "isotropic_a_MHz": {"HSE06": -3.07, "DD-PBE0": -2.75, "r²SCAN": -2.65, "PBEsol": -2.73, "PBEsol on the mesh": -3.04}, "axial_b_MHz": {"HSE06": -0.53, "DD-PBE0": -0.51, "r²SCAN": -0.49, "PBEsol": -0.53, "PBEsol on the mesh": -0.53}, "principal_values_in_HSE06_MHz": [-4.12, -2.73, -2.35], "axis_of_b_in_HSE06": "-0.59 -0.34 0.73"}, {"nucleus": "¹³C", "count": 3, "place_Å": "0.00 1.77 4.41", "from_the_nearest_atom_with_the_most_spin_Å": 4.76, "neighbours": "4 Si at 1.87 to 1.89 Å", "spin_on_each_atom": {"HSE06": 0.005, "DD-PBE0": 0.006, "r²SCAN": 0.006, "PBEsol": 0.008, "PBEsol on the mesh": 0.008}, "spin_in_its_sphere_in_HSE06": {"s": 0.001, "p": 0.002}, "isotropic_a_MHz": {"HSE06": 1.82, "DD-PBE0": 2.0, "r²SCAN": 2.24, "PBEsol": 2.25, "PBEsol on the mesh": 1.92}, "core's_part_of_a_in_HSE06_MHz": -0.08, "axial_b_MHz": {"HSE06": 0.31, "DD-PBE0": 0.33, "r²SCAN": 0.35, "PBEsol": 0.37, "PBEsol on the mesh": 0.4}, "principal_values_in_HSE06_MHz": [2.44, 1.54, 1.5], "axis_of_b_in_HSE06": "0.00 0.33 0.94"}, {"nucleus": "¹³C", "count": 3, "place_Å": "3.08 -1.79 -3.17", "from_the_nearest_atom_with_the_most_spin_Å": 4.77, "neighbours": "4 Si at 1.88 to 1.89 Å", "spin_on_each_atom": {"HSE06": 0.001, "DD-PBE0": 0.004, "r²SCAN": 0.005, "PBEsol": 0.009, "PBEsol on the mesh": 0.008}, "spin_in_its_sphere_in_HSE06": {"s": 0.001}, "isotropic_a_MHz": {"HSE06": 1.84, "DD-PBE0": 2.38, "r²SCAN": 2.83, "PBEsol": 3.47, "PBEsol on the mesh": 3.28}, "core's_part_of_a_in_HSE06_MHz": 0.07, "axial_b_MHz": {"HSE06": 0.2, "DD-PBE0": 0.29, "r²SCAN": 0.32, "PBEsol": 0.44, "PBEsol on the mesh": 0.38}, "principal_values_in_HSE06_MHz": [2.23, 1.7, 1.58], "axis_of_b_in_HSE06": "-0.45 0.26 0.85"}], "agreement_between_methods": {"about": "Each is against HSE06. The overlap is 1 − Σ|s − s′|/Σ(|s| + |s′|) over all atoms, and is 1 where their spins are the same. The counts and the mean are over the shells above that have a principal value of 5 MHz or more in HSE06, and the mean is of the changes' sizes, in the principal value whose axis lies nearest to that of HSE06's largest.", "DD-PBE0": {"overlap_of_the_atoms'_spins": 0.94, "shells_with_the_same_sign_of_a": "5 of 5", "same_strongest_shell": true, "mean_change_in_the_largest_principal_value_percent": 9}, "r²SCAN": {"overlap_of_the_atoms'_spins": 0.92, "shells_with_the_same_sign_of_a": "5 of 5", "same_strongest_shell": true, "mean_change_in_the_largest_principal_value_percent": 27}, "PBEsol": {"overlap_of_the_atoms'_spins": 0.83, "shells_with_the_same_sign_of_a": "5 of 5", "same_strongest_shell": true, "mean_change_in_the_largest_principal_value_percent": 16}}, "host_crystal": {"space_group": "P6_3mc", "primitive_cell_Å": ["3.0779 0.0000 0.0000", "-1.5390 2.6655 0.0000", "0.0000 0.0000 10.0772"], "supercell_matrix": [[0, 4, 0], [2, -1, -1], [-5, -2, 0]], "nearest_image_Å": 12.3}, "run_times": ["a rough start in PBEsol or PBEsol+U, an HSE06 relaxation, and the couplings in HSE06 and then in the three other methods, and in PBEsol on a mesh, in VASP (160 atoms): 5,743 s on 16 vCPUs (AMD EPYC)."]}